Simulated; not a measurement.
{"formula": "Cs2RbSn2Br7", "space_group": "I4/mmm", "property": "refractive index and optical absorption", "method": {"name": "r²SCAN+rVV10 by independent particles, moved to HSE06's gap, without excitons, local fields, phonons or spin–orbit coupling", "program": "dft", "known_error": "In our tests on 54 crystals with direct gaps over 1.2 eV, it missed the refractive index measured below the gap by 3% on average, while Abbe numbers were about a quarter too high, and absorption near the edge was often only half the measured."}, "notes": ["The onsets share the error of HSE06's gap. In our tests on 31 oxides and halides of Zn, Cd, Ga, In, Ge, Sn or Sb, HSE06's gap was nearly always narrower than the measured one, by 0.55 eV on average.", "If this is a halide perovskite, its gap with the coupling is far too narrow: in our tests by 0.5 eV with germanium, and in static cubic cells by 1.1 to 2.1 with tin and 1.5 with lead.", "Coordinates of k are in the reciprocal axes of the conventional cell.", "The remaining notes are on the crystal's structure and ground state.", "With spin–orbit coupling a gap in r²SCAN+rVV10 is usually too narrow, so it needn't be nearer the real one than the gap without."], "caution": "Some of these results are doubtful; see the notes after them.", "structure": {"cell": {"a": 5.753, "c": 29.17}, "sites": [["Cs", "4e", 0, 0, 0.1791], ["Rb", "2a", 0, 0, 0], ["Sn", "4e", 0, 0, 0.3999], ["Br", "2b", 0, 0, 0.5], ["Br", "4e", 0, 0, 0.3005], ["Br", "8g", 0, 0.5, 0.0942]], "relaxed_in": "r²SCAN+rVV10", "starting_structure": "a calculated one from the Alexandria database"}, "values": {"refractive_index_at_long_wavelengths": 2.22, "electronic_permittivity": 4.94, "refractive_index_at_589_nm": 2.46, "refractive_index_at_589_nm_by_polarisation": {"across c": 2.56, "along c": 2.32}, "birefringence_at_long_wavelengths": 0.259, "birefringence_at_589_nm": 0.236, "abbe_number": null, "onset_of_direct_absorption_at_1_per_μm_eV": 1.34, "onset_above_band_gap_eV": 0.0, "onset_of_direct_absorption_at_10_per_μm_eV": 2.05, "direct_absorption_at_589_nm_per_μm": 11, "efficiency_of_an_ideal_solar_cell_0.5_μm_thick_by_direct_absorption_percent": 33.4}, "ground_state": {"method": "r²SCAN+rVV10", "program": "dft", "energy_above_hull_meV_per_atom": 34, "magnetic_order": "none"}, "notes_on_the_results": {"notes": ["Every transition is moved up by 0.28 eV, which makes the least direct gap 1.34 eV, as in HSE06. That is also its band gap.", "The transition across r²SCAN+rVV10's least direct gap, at the zone-boundary point k = (0.5, 0.5, 0), is allowed: its Kane energy 2|p|²/m is 3.53 eV, as a mean over polarisations (5.3 across c and 0.00 along c). Another strong transition lies only 0.05 eV higher, and isn't counted.", "Some polarisation reaches 1 per μm at 1.34 eV, and at 2.13 eV all of them do, a spread of 0.79 eV. By axis, it is first reached at 1.34 eV across c and 2.13 eV along c.", "Up to 8 eV, the mean ε₂, smoothed by 0.1 eV, has peaks of 3.6 at 2.9 eV, 3.7 at 3.7 eV and 3.2 at 5.3 eV.", "Light of 589 nm lies above the direct gap, so the index there is the real part of a complex one, which we haven't tested and which can change fast with the wavelength. The mean index doesn't rise from 656 nm to 486, where it is 2.40 and 2.31, so it has no Abbe number.", "Sunlight (AM1.5G) offers 35.1 mA/cm² above the band gap of 1.34 eV, of which a film 500 nm thick on a mirror, with no reflection at its front, absorbs 34.9. With only the radiative loss of a perfect absorber with that gap, a film's efficiency would be 33.4%.", "Spin–orbit coupling, which is left out, narrows the least direct gap by 0.23 eV, and may move the onsets by as much.", "The remaining notes are on the crystal's structure and ground state.", "At its size, the gap in r²SCAN+rVV10 is typically 20 to 40% too narrow, by our tests, and can be under half the real one."]}, "run_times": {"this_property": ["HSE06 single point with band energies (12 atoms, 49 k-points, bands at 2 k-points): 21 s on 16 vCPUs (Intel Xeon).", "r²SCAN+rVV10 single point with independent-particle optics (12 atoms, 49 k-points, 133 bands, k·p interpolation between the k-points): 77 s on 4 vCPUs (Intel Xeon).", "r²SCAN+rVV10 single point with independent-particle optics (12 atoms, 49 k-points, 1 k-point for the optics, 22 empty bands): 41 s on 4 vCPUs (Intel Xeon).", "Together these used 13 vCPU-minutes."]}}